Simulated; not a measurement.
{"formula": "Y2AlSi3", "space_group": "Fmmm", "property": "optical response and colour of a metal", "method": {"name": "r²SCAN", "program": "dft", "known_error": "In our tests on 21 metals, its reflectance near 633 nm missed the measured one by 4 percentage points in the median, but by 19 to 28 in copper, TiN and AuAl₂, and in an earlier test by 38 in VN."}, "notes": ["The spectrum is that of independent particles, without local fields or spin–orbit coupling. The free electrons' damping isn't calculated, but taken as 0.1 eV. The transitions between bands are smeared by 0.1 eV, and their lifetimes, which would smooth peaks and dips, are left out.", "A reflectance is a flat surface's at normal incidence, and the colour is that of its mirror reflection in daylight. They and ε are means over polarisations. The film is free-standing and has that mean ε, and the sunlight is AM1.5G. The sphere is far smaller than the wavelength, and a value for a range is a mean over photon energy.", "The lowest plasmon is taken as the first energy at which ε₁ rises through zero with an ε₂ under 2, or under 5 if that zero is sharp. The strongest peak of energy loss can lie far higher. Over 8 eV ε₁ often grazes zero, so the plasmon can be many eV wide, and another zero could have counted. Its energy hasn't been tested against measurement."], "caution": "The crystal's structure or ground state is in some doubt; see the notes after the results.", "structure": {"cell": {"a": 8.046, "b": 8.144, "c": 14.37}, "sites": [["Y", "8f", 0.25, 0.25, 0.25], ["Y", "8g", 0.2481, 0, 0], ["Al", "8i", 0, 0, 0.3334], ["Si", "8i", 0, 0, 0.1668], ["Si", "16m", 0, 0.2476, 0.0823]], "relaxed_in": "r²SCAN", "starting_structure": "a calculated one from the Alexandria database"}, "values": {"unscreened_plasma_energy_of_free_electrons_eV": 4.88, "least_unscreened_plasma_energy_over_polarisations_eV": 4.0, "polarisation_of_plasmon_and_onset": "along c", "lowest_plasmon_eV": 15.45, "interband_onset_eV": null, "reflectance_percent": {"450 nm": 55, "550 nm": 64, "633 nm": 65, "650 nm": 64}, "permittivity_at_633_nm": {"ε1": -10, "ε2": 25}, "interband_ε2": {"0.5 eV": 53, "0.75 eV": 45, "1 eV": 37, "1.25 eV": 32, "1.5 eV": 31, "2 eV": 23, "3 eV": 9.7, "5 eV": 9.4}, "plasmonic_quality_−ε1/ε2_at_633_nm": 0.4, "colour_CIELAB": {"L*": 84, "a*": -1, "b*": 7, "C*": 7}, "sunlight_absorbed_by_an_opaque_piece_percent": 36, "daylight_through_a_10_nm_film_percent": 22, "width_of_hyperbolic_range_eV": 0.0, "absorption_of_a_small_sphere_in_water_um2_per_um3": {"400 to 700 nm": 18, "700 to 1350 nm": 4.3}, "mean_interband_ε2_from_800_to_2500_nm": 38}, "ground_state": {"method": "r²SCAN", "program": "dft", "energy_above_hull_meV_per_atom": 72, "magnetic_order": "none"}, "notes_on_the_results": {"notes": ["The free electrons' plasma energy is 4.88 eV (4.0 along a, 5.1 along b and 5.4 along c). The plasmon is given for light polarised along c, where the crystal conducts best. With the transitions between bands, the lowest plasmon lies at 15.45 eV, where that polarisation's ε₁ rises through zero and ε₂, with the free electrons' part, is 0.12.", "Up to 8 eV, the mean ε₂ of the transitions between bands has a local peak of 13 at 4.0 eV. For light polarised along c, the ε₂ of the transitions between bands is already over 1 at 0.3 eV, the lowest energy that is looked at, so no onset is given. A clear window, in which it stays under 1 just above the plasmon, is looked for only where the plasmon lies under 5 eV.", "At 633 nm, by axis, ε is −0.75 + 22i along a, −14 + 26i along b and −16 + 27i along c. Depending on the polarisation, it reflects 56% along a, 69% along b and 71% along c, a contrast of 15 points.", "The absorption of a small sphere of it in water has no strong, clear peak between 0.5 and 5 eV, but rises to 55 μm² per μm³ by 5 eV. The sphere's plasmon needs ε₁ near −3.5 and a small ε₂.", "From 3.13 eV to 3.98 eV, ε₁ is negative for one polarisation and positive for another, and that is the widest of several such stretches. But to count as hyperbolic it has to be larger in size than ε₂ in both, and no such range is 0.05 eV wide. Within that stretch it comes nearest at 3.28 eV, where ε is 0.75 + 11i along a, 0.35 + 11i along b and −1.2 + 10i along c.", "The remaining notes are on the crystal's structure and ground state.", "Another structure of this formula, one built by analogy in space group Pnma, lies 54 meV per atom below the crystal."]}, "run_times": {"this_property": ["r²SCAN single point with independent-particle optics (12 atoms, 243 k-points, 128 bands, k·p interpolation between the k-points): 2.9 min on 4 vCPUs (Intel Xeon)."]}}